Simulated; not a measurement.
{"formula": "Hf3Zr3CoAl2", "space_group": "P-62m", "property": "Bader charges", "method": {"name": "r²SCAN, with Bader's analysis of the density", "program": "our DFT code", "known_error": "In our tests on over 100 crystals, our DFT code's and VASP's mean charges of an element differed by 0.01 e in the median, and by about 0.3 e at most, in perchlorates, where our DFT code's match a calculation with all the electrons."}, "notes": ["A Bader charge is not an oxidation state: in a salt it's usually smaller, and in an alloy it also counts how the atoms share the space.", "Our own script averages the atoms' charges, and gives any maximum of the density on a bond between two like atoms of a non-metal or metalloid to those atoms.", "Electrons between the atoms, as in an electride, count as an atom's unless the density has a maximum there.", "The values leave out spin–orbit coupling.", "The remaining notes are on the crystal's structure and ground state.", "r²SCAN puts the magnetic metals Cr, Fe and Co too low in energy beside many of their compounds, so one that has been made can seem unstable, most of all where that element is among its competing phases."], "caution": "The crystal's structure or ground state is in some doubt; see the notes after the results.", "structure": {"cell": {"a": 7.866, "c": 3.332}, "sites": [["Hf", "3f", 0.2465, 0, 0], ["Zr", "3g", 0.5994, 0, 0.5], ["Co", "1b", 0, 0, 0.5], ["Al", "2c", "1/3", "2/3", 0]], "relaxed_in": "r²SCAN", "starting_structure": "a calculated one from the Open Quantum Materials Database"}, "values": {"mean_charges_e": {"Hf": 0.82, "Zr": 0.89, "Co": -2.24, "Al": -1.45}, "mean_basin_volumes_Å3": {"Hf": 18.4, "Zr": 18.1, "Co": 20.9, "Al": 24.1}}, "ground_state": {"method": "r²SCAN", "program": "our DFT code", "energy_above_hull_meV_per_atom": 12, "magnetic_order": "ferromagnetic", "kind_of_order_is_decided_in_this_method": false}, "notes_on_the_results": {"notes": ["The remaining notes are on the crystal's structure and ground state.", "DFT often gives a metal weak moments that the real one lacks, so this one's may not be real."]}, "run_times": {"this_property": ["Our DFT code, r²SCAN single point with Bader charges (9 atoms, 735 k-points, spin-polarised): 75 s on 16 vCPUs (AMD EPYC)."]}}